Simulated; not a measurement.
{"formula": "IrCu7", "space_group": "Fm-3m", "property": "relaxed structure and formation energy", "method": {"name": "r²SCAN", "program": "dft", "known_error": "On alloys and other crystals with few anions or none in our tests, it missed measured formation enthalpies by 0.05 eV per atom and volumes by 1.5% on average. Its competing phases and elements may have used any of our builds. Put on one zero, their energies agreed within 0.13 meV per atom in nine of ten, but about one magnetic run in fifty ended in another state."}, "notes": ["A learned potential took the relaxation's first steps, and DFT finished it. No distortion of lower symmetry was looked for, except any that an order of spins or orbitals brings, so the crystal may be unstable against one.", "The values with spin–orbit coupling rest on a further run, with no atom moved. All the others leave it out.", "The hull is built from a list of measured and predicted phases of these elements, in the same method. Most of those were relaxed by a learned potential and then loosely by DFT, which in a few left the potential's cell as it was.", "In our tests the cohesive energies of 22 transition metals missed by 0.4 eV per atom on average, and a compound carries its elements' errors in proportion.", "The states at the Fermi level are averaged over about 0.1 eV.", "A label such as Cu1 counts that element's sites, in the structure's order.", "The formation energy is relative to fcc Ir and fcc Cu.", "Our list of phases has no other structure of this formula, so none was compared."], "structure": {"cell": {"a": 7.249}, "sites": [["Ir", "4a", 0, 0, 0], ["Cu", "4b", 0.5, 0.5, 0.5], ["Cu", "24d", 0, 0.25, 0.25]], "relaxed_in": "r²SCAN", "before_relaxation": {"source": "a calculated one from the Alexandria database", "space_group": "Fm-3m", "cell": {"a": 7.34}, "sites": [["Ir", "4a", 0, 0, 0], ["Cu", "4b", 0.5, 0.5, 0.5], ["Cu", "24d", 0, 0.25, 0.25]]}}, "values": {"formation_energy_eV_per_atom": 0.026, "energy_above_hull_meV_per_atom": 26, "cohesive_energy_eV_per_atom": 4.27, "band_gap_eV": 0.0, "states_at_fermi_level_per_eV_per_atom": 0.43, "unenhanced_sommerfeld_coefficient_mJ_per_K2_per_mol_of_atoms": 1.02, "density_g_per_cm3": 11.11, "volume_Å3_per_atom": 11.91, "magnetic_order": "none", "formation_energy_with_spin_orbit_eV_per_atom": 0.025, "band_gap_with_spin_orbit_eV": 0.0, "states_at_fermi_level_with_spin_orbit_per_eV_per_atom": 0.43, "dimensions_of_bonding": 3, "is_polar": false, "nearest_neighbours_Å": {"Cu–Cu": 2.56, "Ir–Cu": 2.56}, "neighbours": {"Ir": "12 Cu at 2.56 Å [cuboctahedron]", "Cu1": "12 Cu at 2.56 Å [cuboctahedron]", "Cu2": "2 Ir at 2.56 Å and 10 Cu at 2.56 Å [cuboctahedron]"}, "lowest_mixture_of_other_formulas": [{"formula": "Cu", "share_of_atoms": 0.875}, {"formula": "Ir", "share_of_atoms": 0.125}], "energy_above_that_mixture_meV_per_atom": 26}, "notes_on_the_results": {"notes": ["The relaxed crystal is itself among the listed phases, one from Alexandria.", "No lower state came from starting with parallel or opposed spins."]}, "run_times": {"relaxation_and_ground_state": ["The learned potential PET-MAD, first guess at the structure, which DFT may not use (8 atoms): 11 s on 4 vCPUs (Intel Xeon).", "r²SCAN single point, 9 runs: from 5 s (8 atoms, 432 k-points, light settings) to 28 s (16 atoms, 216 k-points, spin-polarised, light settings) on 4 vCPUs (AMD EPYC), summing to 80 s.", "r²SCAN single point (16 atoms, 256 k-points, spin-polarised, light settings): 8 s on 16 vCPUs (AMD EPYC).", "r²SCAN relaxation (8 atoms, 432 k-points, 5 steps): 7 s on 4 vCPUs (AMD EPYC).", "r²SCAN single point with band energies (8 atoms, 8×8×8 k-mesh, bands at 96 k-points): 10 s on 4 vCPUs (AMD EPYC).", "r²SCAN single point with density of states (8 atoms, 6×6×6 k-mesh, 12×12×12 k-mesh for the density of states): 8 s on 4 vCPUs (AMD EPYC).", "r²SCAN+SOC single point with density of states (8 atoms, 6×6×6 k-mesh, 12×12×12 k-mesh for the density of states): 11 s on 16 vCPUs (AMD EPYC).", "Together these used 13 vCPU-minutes."]}}